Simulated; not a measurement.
{"material": "amorphous Si₅₈Mg₃₄Ca₈ oxynitride with 24% N", "family": "silicate glasses and oxynitrides", "design": {"base": "Si", "second": "Mg", "second_percent": 34, "third": "Ca", "third_percent": 8, "fourth": null, "fourth_percent": 0, "nitrogen": 24}, "nominal_atomic_percent": {"Ca": 3.32, "Mg": 14.1, "N": 14.04, "O": 44.47, "Si": 24.06}, "method": "One cell of this glass, which learned potentials quenched from the melt and DFT then relaxed. One cell's values scatter about the glass's. Springs kept the hot anions from pairing. So fast a quench leaves more disorder than a real glass has, and the composition may really crystallise or unmix. VASP then calculated the cells in r²SCAN+rVV10 at one k-point, without spin. A cell counts as relaxed if no force is over 0.15 eV/Å. A learned potential proposes how the ions follow a strain or a field, and directions in which it slides are pinned. That can leave one cell's modulus a fifth too high. The moduli are Voigt's averages, an upper bound. Neighbours are counted within 1.32 times the cation's usual distance to its three nearest anions, and their means are over the cations. The mean bond length averages each kind of bond's median. The formation energy is from the elements' crystals and molecules, whose runs had their own cutoff and k-meshes, with no correction. The electrons' responses are plain r²SCAN's. The spectrum is of independent electrons on a finer mesh, with the empty bands raised by HSE06's shift. Tauc's line is fitted where α is 30,000 to 200,000 per cm, and no gap is given where it ends well below the cells' lowest transitions. The index is at 633 nm, from ε∞ in a finite field, with that spectrum's dispersion.", "check_against_measurements": {"summary": "Against measurements on dense films and bulk glasses of oxides and oxynitrides, this method's mean error, and its root-mean-square error in a change, were: density 1% low and 5% (45 cases); Young's modulus 18% low and 21% (29 cases); index 1% high and 3% (34 cases); dielectric constant κ 3% low and 37% (76 cases); Tauc gap 13% low and 23% (31 cases, and 1 with no value). Over amorphous materials of all sorts, they were 1% high and 2% for 50 bond lengths, and 1% high and 13% for 53 coordination numbers. No formation energy or thermal conductivity was compared.", "properties": {"density": {"bar": "met", "least_change_taken_as_resolved": "12%"}, "Young's modulus": {"bar": "missed, with an error in a change of 21% (23% among films), against a bar of 11% and 64% for predicting no change", "least_change_taken_as_resolved": "26%"}, "refractive index": {"bar": "missed, with an error in a change of 4.1% among films, against a bar of 3.5% and 19% for predicting no change", "least_change_taken_as_resolved": "7%"}, "dielectric constant κ": {"bar": "missed, with an error in a change of 37% (45% among films), against a bar of 15% and 90% for predicting no change", "least_change_taken_as_resolved": "45%"}, "Tauc gap": {"bar": "missed, with an error in a change of 23%, against a bar of 9% and 39% for predicting no change", "least_change_taken_as_resolved": "26%"}, "mean bond length": {"bar": "missed, with an error in a change of 2.7% among films, against a bar of 2% and 22% for predicting no change", "least_change_taken_as_resolved": "4%"}, "mean coordination number": {"bar": "missed, with an error in a change of 13% (15% among films), against a bar of 10% and 69% for predicting no change", "least_change_taken_as_resolved": "17%"}}}, "atoms_in_the_cell": {"Ca": 3, "Mg": 14, "N": 14, "O": 44, "Si": 24}, "density_g_per_cm3": 2.835, "youngs_modulus_gpa": 120.291, "mean_coordination": 4.415, "mean_bond_length_angstrom": 1.901, "formation_energy_ev_per_atom": -2.542, "static_dielectric_constant": 7.831, "refractive_index": 1.707, "tauc_gap_ev": 5.354, "bulk_modulus_gpa": 80.712, "shear_modulus_gpa": 48.055, "electronic_dielectric_constant": 2.859, "hse06_gap_between_levels_at_gamma_ev": 4.457, "failures": [], "structure_from_the_learned_potential": {"cubic_cell_side_angstrom": 10.621, "positions_angstrom": {"Ca": [[10.161, 7.661, 0.787], [2.896, 3.334, 2.837], [7.929, 1.571, 10.202]], "Mg": [[0.769, 3.771, 5.508], [7.49, 10.366, 2.636], [3.446, 8.681, 6.456], [4.645, 6.241, 7.88], [5.822, 2.811, 4.069], [5.999, 9.182, 8.717], [7.322, 5.039, 6.048], [9.802, 9.798, 7.042], [1.794, 10.15, 9.953], [4.812, 5.932, 2.184], [10.149, 8.692, 4.215], [0.862, 4.986, 0.141], [5.648, 3.512, 8.401], [5.865, 7.861, 4.903]], "N": [[10.609, 3.997, 9.109], [8.423, 3.234, 6.016], [1.433, 2.729, 7.098], [8.18, 0.356, 6.56], [7.561, 1.434, 3.968], [3.771, 5.923, 0.299], [3.363, 0.781, 0.357], [0.883, 4.541, 3.564], [3.384, 5.618, 3.591], [2.387, 3.572, 0.439], [3.53, 4.532, 8.444], [4.388, 6.914, 5.979], [0.322, 6.613, 9.272], [7.496, 3.738, 0.525]], "O": [[3.397, 0.117, 5.659], [8.891, 0.397, 1.247], [7.415, 6.115, 2.016], [4.656, 9.985, 7.527], [4.805, 7.7, 9.188], [0.451, 5.517, 6.642], [5.98, 1.727, 1.14], [7.422, 7.965, 8.253], [0.426, 9.377, 8.554], [5.311, 3.971, 2.32], [1.928, 1.219, 3.895], [5.563, 10.093, 1.801], [6.429, 5.416, 8.047], [0.502, 9.65, 0.717], [8.827, 5.728, 7.708], [10.517, 10.418, 3.13], [10.302, 2.066, 4.583], [9.949, 7.937, 6.06], [8.106, 6.284, 10.181], [5.322, 7.714, 2.984], [1.266, 6.618, 1.885], [3.055, 4.262, 5.823], [0.408, 10.204, 5.516], [8.501, 8.459, 2.931], [7.319, 6.623, 4.71], [2.401, 8.239, 9.619], [6.563, 9.658, 4.627], [4.087, 2.173, 7.452], [0.826, 1.566, 1.356], [8.82, 3.769, 3.367], [7.163, 2.37, 8.25], [5.757, 1.267, 5.86], [1.262, 7.165, 4.529], [5.003, 3.556, 10.296], [3.778, 8.48, 1.012], [4.327, 1.682, 3.596], [1.771, 7.7, 7.097], [1.286, 1.51, 9.496], [5.515, 4.499, 5.153], [3.494, 9.667, 3.368], [9.683, 1.654, 8.155], [9.738, 5.086, 1.292], [9.541, 6.296, 3.528], [5.966, 0.034, 9.931]], "Si": [[3.387, 0.51, 4.062], [4.124, 5.432, 5.137], [10.355, 5.384, 8.232], [3.719, 7.484, 10.356], [1.119, 7.928, 8.641], [9.979, 4.828, 2.96], [4.5, 0.753, 6.738], [0.484, 0.681, 4.394], [8.043, 6.93, 3.318], [2.94, 3.44, 7.277], [5.035, 0.515, 0.528], [7.632, 6.435, 8.589], [0.646, 7.042, 6.04], [3.577, 4.432, 10.161], [1.77, 6.042, 3.315], [4.542, 8.944, 2.342], [0.446, 2.526, 8.436], [8.112, 5.204, 0.793], [10.467, 0.244, 1.518], [8.708, 2.565, 4.489], [7.079, 0.406, 5.296], [8.315, 1.958, 7.192], [5.975, 3.336, 0.999], [2.098, 1.917, 0.285]]}}, "structure_relaxed_by_dft": {"cubic_cell_side_angstrom": 10.602, "positions_angstrom": {"Ca": [[10.16, 7.644, 0.818], [2.895, 3.332, 2.845], [7.911, 1.557, 10.18]], "Mg": [[0.78, 3.768, 5.493], [7.475, 10.347, 2.629], [3.43, 8.664, 6.46], [4.624, 6.227, 7.864], [5.815, 2.801, 4.065], [5.994, 9.168, 8.685], [7.31, 5.029, 6.033], [9.774, 9.778, 7.037], [1.799, 10.131, 9.939], [4.821, 5.916, 2.175], [10.115, 8.683, 4.212], [0.864, 4.979, 0.14], [5.626, 3.509, 8.376], [5.851, 7.847, 4.901]], "N": [[10.591, 3.98, 9.104], [8.405, 3.226, 6.013], [1.42, 2.708, 7.08], [8.155, 0.355, 6.553], [7.554, 1.431, 3.957], [3.794, 5.915, 0.298], [3.361, 0.776, 0.356], [0.887, 4.543, 3.558], [3.39, 5.605, 3.579], [2.393, 3.573, 0.448], [3.523, 4.519, 8.426], [4.372, 6.902, 5.969], [0.31, 6.6, 9.258], [7.499, 3.721, 0.511]], "O": [[3.394, 0.118, 5.642], [8.872, 0.397, 1.241], [7.397, 6.102, 2.006], [4.64, 9.966, 7.518], [4.792, 7.693, 9.15], [0.449, 5.5, 6.63], [5.978, 1.72, 1.135], [7.422, 7.958, 8.222], [0.416, 9.372, 8.55], [5.312, 3.962, 2.318], [1.925, 1.219, 3.89], [5.561, 10.079, 1.811], [6.41, 5.408, 8.029], [0.513, 9.63, 0.733], [8.809, 5.707, 7.687], [10.482, 10.41, 3.137], [10.289, 2.076, 4.576], [9.917, 7.92, 6.044], [8.085, 6.277, 10.156], [5.327, 7.69, 2.974], [1.281, 6.598, 1.867], [3.036, 4.247, 5.801], [0.415, 10.182, 5.522], [8.471, 8.46, 2.917], [7.304, 6.604, 4.701], [2.388, 8.217, 9.608], [6.537, 9.643, 4.609], [4.07, 2.168, 7.442], [0.826, 1.573, 1.365], [8.804, 3.784, 3.37], [7.131, 2.36, 8.246], [5.741, 1.271, 5.843], [1.265, 7.154, 4.52], [5.005, 3.549, 10.273], [3.784, 8.479, 0.997], [4.329, 1.67, 3.57], [1.751, 7.693, 7.089], [1.287, 1.503, 9.486], [5.504, 4.477, 5.159], [3.476, 9.639, 3.351], [9.65, 1.643, 8.162], [9.722, 5.092, 1.284], [9.529, 6.315, 3.5], [5.973, 0.016, 9.922]], "Si": [[3.381, 0.503, 4.043], [4.116, 5.421, 5.129], [10.335, 5.363, 8.223], [3.718, 7.472, 10.334], [1.101, 7.918, 8.634], [9.967, 4.833, 2.954], [4.491, 0.754, 6.726], [0.483, 0.686, 4.401], [8.017, 6.928, 3.305], [2.919, 3.431, 7.261], [5.032, 0.508, 0.53], [7.619, 6.423, 8.564], [0.637, 7.027, 6.027], [3.582, 4.425, 10.146], [1.783, 6.037, 3.307], [4.543, 8.922, 2.336], [0.438, 2.509, 8.424], [8.1, 5.194, 0.784], [10.449, 0.25, 1.523], [8.691, 2.569, 4.484], [7.066, 0.406, 5.282], [8.291, 1.955, 7.187], [5.977, 3.328, 0.993], [2.1, 1.92, 0.289]]}}, "run_times": ["melt and quench on the learned potential PET-MAD-S 1.6 (with VASP's single points, to correct its pressure), 6 runs (99 to 101 atoms): 5,185 to 7,983 s each on 4 vCPUs (AMD EPYC).", "r²SCAN+rVV10 relaxation in VASP, 6 runs (99 to 101 atoms): 225 to 579 s each on 16 vCPUs (AMD EPYC, Intel Xeon).", "r²SCAN response to a field in VASP, 4 runs (99 to 101 atoms): 899 to 1,563 s each on 16 vCPUs (AMD EPYC).", "r²SCAN+rVV10 force constants in VASP, 4 runs (99 to 101 atoms): 398 to 782 s each on 16 vCPUs (AMD EPYC, Intel Xeon).", "r²SCAN+rVV10 elastic constants in VASP, 6 runs (99 to 101 atoms): 572 to 1,198 s each on 16 vCPUs (AMD EPYC, Intel Xeon).", "HSE06 levels in VASP, 4 runs (99 to 101 atoms): 80 to 127 s each on 16 vCPUs (AMD EPYC, Intel Xeon).", "r²SCAN optical spectrum in VASP, 4 runs (99 to 101 atoms): 428 to 636 s each on 16 vCPUs (AMD EPYC, Intel Xeon)."]}